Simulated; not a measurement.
{"formula": "TlCl3", "space_group": "C2/m", "property": "refractive index and optical absorption", "method": {"name": "r²SCAN+rVV10 by independent particles, moved to HSE06's gap, without excitons, local fields, phonons or spin–orbit coupling", "program": "dft", "known_error": "In our tests on 54 crystals with direct gaps over 1.2 eV, it missed the refractive index measured below the gap by 3% on average, while Abbe numbers were about a quarter too high, and absorption near the edge was often only half the measured."}, "notes": ["Local fields would lower the index and the absorption most for light polarised perpendicular to its layers. In our tests on four layered semiconductors, that index less the one within the layers was 0.2 to 0.6 too high, so a large birefringence may be half the real one, and a small one many times too small or of the wrong sign. If p, d or f levels of Tl form a band edge, spin–orbit coupling mixes them, which can brighten a weak or forbidden transition, though not one that parity forbids, and can shrink the spread between polarisations.", "The onsets share the error of HSE06's gap. In our tests on 150 semiconductors to which it gave 1 to 4 eV, HSE06 missed the measured gap by 0.3 eV on average, and was up to about 1 eV too narrow in ionic ones.", "The remaining notes are on the crystal's structure and ground state.", "The gap of a halide in r²SCAN+rVV10 is typically 25 to 35% too narrow, by our tests."], "values": {"refractive_index_at_long_wavelengths": 1.99, "electronic_permittivity": 3.95, "refractive_index_at_589_nm": 2.07, "refractive_index_at_589_nm_by_polarisation": {"at 39° from c": 2.05, "at 19° from a": 2.07, "along b": 2.07}, "birefringence_at_long_wavelengths": 0.02, "birefringence_at_589_nm": 0.018, "abbe_number": 16, "onset_of_direct_absorption_at_1_per_μm_eV": 3.48, "onset_above_band_gap_eV": 0.17, "onset_of_direct_absorption_at_10_per_μm_eV": 3.87, "direct_absorption_at_589_nm_per_μm": 0, "efficiency_of_an_ideal_solar_cell_0.5_μm_thick_by_direct_absorption_percent": 1.3}, "structure": {"cell": {"a": 6.576, "b": 11.373, "c": 6.296, "beta": 109.95}, "sites": [["Tl", "4g", 0, 0.1664, 0], ["Cl", "4i", 0.2326, 0, 0.2535], ["Cl", "8j", 0.2457, 0.1731, 0.7511]], "relaxed_in": "r²SCAN+rVV10", "starting_structure": "a calculated one from the Materials Project"}, "ground_state": {"method": "r²SCAN+rVV10", "program": "dft", "energy_above_hull_meV_per_atom": 0, "magnetic_order": "none"}, "notes_on_the_results": {"notes": ["Every transition is moved up by 0.82 eV, which makes the least direct gap 3.40 eV, as in HSE06. The band gap in HSE06 is 3.31 eV, and without phonons nothing is absorbed between the two.", "The transition across r²SCAN+rVV10's least direct gap, at Γ, is weak: its Kane energy 2|p|²/m is 0.78 eV, as a mean over polarisations. The first transition at that point whose mean Kane energy is 1 eV or more lies 0.25 eV higher.", "Some polarisation reaches 1 per μm at 3.41 eV, and at 3.63 eV all of them do, a spread of 0.22 eV. The first polarisation lies nearly perpendicular to the ab plane and the last along b, 90° apart.", "Up to 10 eV, the mean ε₂, smoothed by 0.1 eV, has peaks of 5.1 at 5.5 eV, 5.0 at 6.6 eV and 5.0 at 9.1 eV."]}, "run_times": {"this_property": ["HSE06 single point with band energies (8 atoms, 36 k-points, bands at 7 k-points): 18 s on 16 vCPUs (Intel Xeon).", "r²SCAN+rVV10 single point with independent-particle optics (8 atoms, 80 k-points, 74 bands, k·p interpolation between the k-points): 30 s on 4 vCPUs (Intel Xeon).", "r²SCAN+rVV10 single point with independent-particle optics (8 atoms, 80 k-points, 1 k-point for the optics, 18 empty bands): 29 s on 4 vCPUs (Intel Xeon).", "Together these used 8.7 vCPU-minutes."]}}